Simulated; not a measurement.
{"formula": "Sr2AlNbO6", "space_group": "Fm-3m", "property": "relaxed structure and ground state", "method": {"name": "RPBE", "program": "dft", "in_general": "The crystal is relaxed with density functional theory in a plane-wave PAW code, using RPBE, a GGA functional, with spin. DFT starts from a learned potential's guess (PET-MAD or PET-OMat) where that lies near the starting structure, and from the starting structure too where the guess goes far. A few collinear magnetic orders are tried wherever a moment survives, and the relaxation keeps the starting symmetry unless such an order lowers it. All this is at 0 K, for perfectly ordered crystals, without zero-point energy, spin–orbit coupling, a Hubbard U or long-range dispersion forces."}, "structure": {"cell": {"a": 7.918}, "sites": [["Sr", "8c", 0.25, 0.25, 0.25], ["Al", "4a", 0, 0, 0], ["Nb", "4b", 0.5, 0.5, 0.5], ["O", "24e", 0.2465, 0, 0]], "relaxed_in": "RPBE", "starting_structure": "a calculated one from the Materials Cloud three-dimensional crystals database, as copied in the data set Massive Atomic Diversity", "before_relaxation": {"space_group": "Fm-3m", "cell": {"a": 7.768}, "sites": [["Sr", "8c", 0.25, 0.25, 0.25], ["Al", "4a", 0, 0, 0], ["Nb", "4b", 0.5, 0.5, 0.5], ["O", "24e", 0.2455, 0, 0]]}}, "values": {"volume_Å3_per_atom": 12.41, "density_g_per_cm3": 5.23, "formation_energy_eV_per_atom": -2.789, "band_gap_eV": 3.01, "least_direct_gap_eV": 3.01, "magnetic_order": "none"}, "notes_on_the_results": {"notes": ["Relaxed Sr₂AlNbO₆: space group Fm-3m, 10 atoms in the primitive cell, 12.41 Å³ per atom, 5.23 g/cm³", "Neighbours: Sr has 12 O at 2.80 Å [SrO₁₂ cuboctahedron]. Al has 6 O at 1.95 Å [AlO₆ octahedron]. Nb has 6 O at 2.01 Å [NbO₆ octahedron]. O has 1 Al at 1.95 Å, 1 Nb at 2.01 Å (Al–O–Nb 180°) and 4 Sr at 2.80 Å. The shortest Sr–Al distance is 3.43 Å, Sr–Nb 3.43 Å, Sr–Sr 3.96 Å and Al–Nb 3.96 Å.", "Formation energy: −2.789 eV per atom, from fcc Sr (space group Fm-3m, ferromagnetic in RPBE, unlike the real metal), fcc Al (space group Fm-3m), bcc Nb (space group Im-3m) and O₂ molecules.", "Magnetism: no moments survive from a start with parallel spins.", "Band gap (RPBE): 3.01 eV, direct, at Γ."]}, "run_times": {"this_calculation": ["RPBE single point, 2 runs (10 atoms): 3 s (4×4×4 k-mesh, spin-polarised) and 3 s (7×7×7 k-mesh) on 4 vCPUs (AMD EPYC).", "RPBE relaxation (10 atoms, 4×4×4 k-mesh, 6 steps): 4 s on 4 vCPUs (AMD EPYC).", "RPBE single point with band energies, 2 runs (10 atoms, 4×4×4 k-mesh): 3 s (bands at 32 k-points) and 3 s (bands at 2 k-points) on 4 vCPUs (AMD EPYC).", "Together these used 64 vCPU-seconds."]}}